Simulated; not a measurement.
{"formula": "LaZnSbO", "space_group": "P4/nmm", "property": "band gap", "method": {"name": "HSE06, without phonons or spin–orbit coupling, but for the values that name the coupling", "program": "dft"}, "notes": ["The change that spin–orbit coupling makes to the gap is from HSE06 made self-consistent with it.", "The gap with the coupling is the one to compare with measurement.", "In our tests on 16 gaps under 4 eV, HSE06 with the coupling was 0.2 eV narrower than measured on average, and it can be 1 eV narrower in an ionic crystal."], "values": {"band_gap_eV": 0.58, "gap_type": "direct", "valence_top_at": "Γ", "conduction_bottom_at": "Γ", "least_direct_gap_eV": 0.58, "band_gap_with_spin_orbit_eV": 0.34, "least_direct_gap_with_spin_orbit_eV": 0.34}, "structure": {"origin_choice": 2, "cell": {"a": 4.227, "c": 9.605}, "sites": [["La", "2c", 0.25, 0.25, 0.3797], ["Zn", "2a", 0.75, 0.25, 0], ["Sb", "2c", 0.25, 0.25, 0.8226], ["O", "2b", 0.75, 0.25, 0.5]], "relaxed_in": "r²SCAN", "starting_structure": "a calculated one from the Materials Project"}, "ground_state": {"method": "r²SCAN", "program": "dft", "energy_above_hull_meV_per_atom": 0, "band_gap_eV": 0.2, "band_gap_with_spin_orbit_eV": 0.0, "magnetic_order": "none"}, "notes_on_the_results": {"on_the_method": {"known_error": "In our tests on 27 semiconductors to which it gave under 1 eV, HSE06 missed the measured gap by 0.2 eV on average."}}, "run_times": {"this_property": ["HSE06 single point (8 atoms, 147 k-points): 30 s on 16 vCPUs (AMD EPYC).", "HSE06 single point with band energies, 5 runs (8 atoms, 147 k-points): from 73 s (bands at 5 k-points) to 2.4 min (bands at 9 k-points) on 16 vCPUs (AMD EPYC), summing to 8.9 min.", "HSE06+SOC single point (8 atoms, 147 k-points): 4.5 min on 16 vCPUs (AMD EPYC).", "HSE06+SOC single point with band energies, 3 runs (8 atoms, 147 k-points): from 5.1 min (bands at 5 k-points) to 9.1 min (bands at 9 k-points) on 32 vCPUs (AMD EPYC), summing to 21 min.", "Together these used 15 vCPU-hours."]}}